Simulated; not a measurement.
{"material": "amorphous SiO₂/largely crystalline HfO₂ with an oxide layer of 75% Ag and 25% Be", "family": "dipole layers between amorphous silica and largely crystalline hafnia", "design": {"dopant": "Be", "codopant": "Ag", "share": 75}, "added_cations_1e14_per_cm2": {"Ag": 5.44, "Be": 1.81}, "method": "Learned potentials made this structure. NEP89 quenched the two films, and PET-MAD relaxed them, and then, with every mass set to 25 u, melted the middle of the stack at 5000 K, held it at 3200 K for 4.5 ps, cooled it to 1400 K in 9 ps and then to 100 K, and relaxed it. r²SCAN at 500 eV (PAW, Γ point, dipole correction) then relaxed it for up to 12 steps, towards 0.12 eV/Å. Atoms tagged 0 stayed where the potentials put them, and those tagged 2 moved as one body. The undoped stacks' and crystalline oxides' values were calculated beforehand in the DFT code, with the same PAW files. A threshold shift is the vacuum step of a blank, which is the same stack with a layer of HfO₂, less this stack's.", "check_against_measurements": "This method missed its check: for six elements, differences between mean shifts were 0.32 V off, where 0.25 was allowed and predicting no change gives 0.44. That supports a large change's direction, and not its size. The other quantities are unchecked. No measured shift was compared for Ag. No measured shift was compared for Be.", "limits": "There is no silicon channel, gate metal or fixed charge, and the layer was put at the interface by hand. The potentials have no explicit long-range electrostatics. PET-MAD's energies favour large dipoles more than r²SCAN's do, so it probably exaggerates differences between layers. The slab's free faces can set its gap. The melt's height is fixed by an assumed volume for each oxide, which the added thickness mostly repeats.", "note": "This is one small glass. Its step scatters from glass to glass by 0.6 to 1.2 V, depending on the layer, so only the mean of many is a prediction. A state's shares are as the DFT code divides it among the atoms, and another division would give other shares.", "zero_of_the_shifts": "The blank only adds HfO₂ to HfO₂, which should shift nothing, yet its vacuum step lies 0.26 ± 0.05 V from that of the stack with no layer, for an unknown cause. So the zero of these shifts is unsure by about that much, and those from the blank were mostly more negative than the measured ones.", "threshold_shift_of_all_cells_V": {"mean": -0.872, "standard_error": 0.078, "cells": 122, "mean_from_the_stack_with_no_layer": -0.612}, "r2SCAN": {"vacuum_step_hafnia_less_silica_eV": -1.009, "slab_gap_eV": 2.452, "highest_filled_state_shares": {"O": 0.44, "Si": 0.01, "Hf": 0.01, "Ag": 0.53, "Be": 0.02}, "lowest_empty_state_shares": {"O": 0.44, "Si": 0.04, "Hf": 0.08, "Ag": 0.42, "Be": 0.02}, "threshold_shift_V": -0.374, "largest_force_left_eV_per_angstrom": 0.542, "dopants": {"Ag": {"effective_coordination_number": 2.66, "oxygen_bond_angstrom": 2.23, "share_of_its_oxygens_on_Si": 0.31, "share_of_its_oxygens_on_Hf": 0.62}, "Be": {"effective_coordination_number": 2.6, "oxygen_bond_angstrom": 1.532, "share_of_its_oxygens_on_Si": 0.33, "share_of_its_oxygens_on_Hf": 0.5}}, "Si_O_Si_bridges": 46, "oxygens_on_one_Si": 4, "O_O_bonds": 0}, "structure_from_the_learned_potentials": {"cell_angstrom": [10.5, 10.5, 28.0], "elements": "O O O O O O O O Si O Si O O O Si O Si O O Si O Si O O Si Si Si O O O Si O O O Si O Si O O O Si O O O O O O O O Si Si Si Si O Si O O O O Si O O Si O Si O Si O O O Si Si Hf O O Hf Hf O O O O Hf O O O O O Hf O Hf O O O O Hf O O Hf O Hf O Hf O O O O O O Hf O O O O Hf Hf Hf O Hf O O Hf O O O Hf O Hf O O O Hf Hf O O Hf O Hf O O O Hf O Hf O Ag O Ag Ag Be Ag Ag O O Ag O Be O", "tags": "0010101011011011001010000001111001010101011010001010001011110011101010112121222212122121111211212112121222112222121121221121221221221121111212111111111111111", "positions_angstrom": [[5.346, 7.885, 5.358], [6.791, 5.822, 5.759], [10.072, 9.787, 11.961], [0.037, 2.566, 6.574], [5.974, 5.86, 11.936], [3.437, 4.273, 7.993], [8.685, 5.526, 12.016], [1.665, 0.792, 5.606], [3.875, 9.39, 12.323], [6.974, 10.121, 10.231], [1.586, 2.216, 6.368], [7.326, 4.865, 9.85], [1.399, 9.818, 10.001], [2.336, 8.826, 7.104], [7.895, 0.635, 9.378], [1.699, 3.429, 9.743], [7.77, 0.373, 6.206], [4.191, 5.452, 5.734], [7.547, 2.009, 10.158], [1.474, 7.513, 7.581], [5.485, 1.79, 11.932], [8.383, 5.905, 6.028], [7.542, 0.557, 7.802], [5.347, 9.317, 7.554], [9.937, 8.491, 5.818], [5.214, 8.133, 8.669], [2.143, 9.734, 5.743], [7.266, 3.536, 12.226], [5.432, 8.973, 12.052], [3.887, 8.639, 9.443], [0.174, 0.146, 10.639], [5.153, 6.782, 7.754], [8.458, 3.424, 7.893], [0.59, 4.345, 11.873], [2.932, 2.97, 8.808], [3.508, 0.261, 11.516], [5.375, 6.476, 6.156], [8.009, 8.229, 11.728], [8.534, 5.994, 7.653], [2.783, 8.316, 11.667], [9.028, 3.075, 6.395], [8.014, 1.024, 12.606], [9.878, 5.077, 9.663], [8.937, 9.77, 5.907], [0.002, 7.096, 11.462], [9.098, 7.178, 5.281], [3.725, 9.862, 5.302], [1.899, 6.135, 6.801], [9.488, 0.287, 9.556], [8.52, 4.809, 8.763], [6.665, 8.749, 11.023], [2.922, 4.879, 6.562], [5.168, 9.394, 5.926], [10.449, 7.977, 7.272], [9.535, 8.177, 12.254], [0.84, 8.941, 5.039], [6.318, 7.786, 9.77], [2.829, 2.735, 12.0], [0.539, 1.616, 11.275], [1.386, 3.041, 11.275], [6.382, 10.398, 5.493], [2.355, 1.893, 7.754], [2.413, 8.522, 10.088], [4.045, 2.256, 9.748], [7.099, 2.024, 11.748], [8.192, 1.866, 5.698], [4.009, 1.782, 11.316], [2.261, 3.598, 5.77], [1.705, 7.356, 9.186], [8.988, 4.465, 5.543], [10.085, 5.5, 11.218], [7.202, 4.99, 11.501], [3.916, 2.419, 22.536], [9.635, 9.392, 17.268], [2.628, 4.172, 22.906], [5.532, 7.659, 17.672], [1.251, 4.171, 21.436], [0.129, 9.422, 21.14], [7.909, 5.915, 20.946], [7.903, 9.416, 20.945], [4.419, 9.422, 17.29], [3.913, 9.419, 22.537], [6.817, 2.416, 17.316], [5.382, 5.92, 21.138], [5.067, 7.67, 22.957], [4.054, 0.676, 19.078], [2.655, 9.42, 20.954], [5.535, 4.165, 17.695], [9.261, 4.154, 19.012], [0.249, 4.091, 17.548], [3.078, 5.585, 14.8], [7.873, 7.668, 22.898], [6.759, 0.626, 19.252], [6.863, 5.928, 17.322], [1.25, 7.672, 21.438], [6.765, 7.718, 19.259], [2.622, 0.67, 22.908], [2.953, 9.424, 18.81], [1.531, 7.641, 19.281], [3.919, 5.919, 22.534], [9.306, 0.649, 19.063], [6.502, 4.171, 21.431], [9.605, 2.372, 17.263], [10.314, 7.672, 22.961], [5.069, 4.17, 22.959], [2.625, 7.672, 22.909], [1.513, 0.644, 19.282], [9.692, 5.972, 17.323], [9.162, 9.419, 22.529], [2.659, 5.923, 20.953], [0.131, 2.422, 21.14], [5.378, 9.422, 21.141], [1.529, 4.22, 19.191], [9.164, 2.421, 22.53], [5.509, 0.688, 17.664], [0.293, 0.656, 17.651], [5.065, 0.671, 22.961], [2.931, 2.42, 18.808], [7.872, 0.672, 22.894], [10.312, 0.671, 22.958], [0.29, 7.692, 17.704], [1.596, 9.418, 17.316], [7.875, 4.173, 22.907], [6.898, 9.417, 17.185], [6.495, 0.672, 21.429], [7.905, 2.429, 20.946], [8.182, 9.419, 18.806], [0.134, 5.923, 21.145], [10.316, 4.169, 22.96], [1.726, 6.064, 17.177], [1.248, 0.671, 21.436], [9.163, 5.919, 22.532], [1.575, 2.341, 17.342], [9.305, 7.695, 19.112], [6.498, 7.671, 21.428], [4.061, 7.675, 19.085], [2.962, 5.917, 18.817], [4.426, 5.915, 17.335], [4.373, 2.421, 17.269], [2.657, 2.418, 20.954], [8.218, 5.92, 18.806], [5.379, 2.422, 21.14], [8.186, 2.409, 18.796], [6.758, 4.165, 19.283], [4.529, 5.484, 13.33], [0.682, 4.435, 15.542], [10.129, 6.08, 14.587], [3.289, 7.622, 14.645], [1.946, 5.367, 15.695], [8.369, 9.172, 15.282], [1.57, 10.296, 14.249], [9.577, 7.989, 13.839], [4.06, 4.159, 19.092], [0.197, 2.54, 14.653], [10.094, 0.54, 14.395], [9.309, 0.461, 13.105], [3.565, 9.571, 13.9]]}, "structure_after_r2SCAN": {"cell_angstrom": [10.5, 10.5, 28.0], "elements": "O O O O O O O O Si O Si O O O Si O Si O O Si O Si O O Si Si Si O O O Si O O O Si O Si O O O Si O O O O O O O O Si Si Si Si O Si O O O O Si O O Si O Si O Si O O O Si Si Hf O O Hf Hf O O O O Hf O O O O O Hf O Hf O O O O Hf O O Hf O Hf O Hf O O O O O O Hf O O O O Hf Hf Hf O Hf O O Hf O O O Hf O Hf O O O Hf Hf O O Hf O Hf O O O Hf O Hf O Ag O Ag Ag Be Ag Ag O O Ag O Be O", "tags": "0010101011011011001010000001111001010101011010001010001011110011101010112121222212122121111211212112121222112222121121221121221221221121111212111111111111111", "positions_angstrom": [[5.346, 7.885, 5.358], [6.791, 5.822, 5.759], [10.1, 9.748, 11.989], [0.037, 2.566, 6.574], [6.023, 5.765, 12.041], [3.437, 4.273, 7.993], [8.697, 5.516, 11.948], [1.665, 0.792, 5.606], [3.958, 9.404, 12.268], [6.958, 10.078, 10.194], [1.586, 2.216, 6.368], [7.328, 4.826, 9.854], [1.41, 9.812, 10.011], [2.336, 8.826, 7.104], [7.9, 0.593, 9.376], [1.693, 3.396, 9.732], [7.77, 0.373, 6.206], [4.191, 5.452, 5.734], [7.594, 1.95, 10.194], [1.474, 7.513, 7.581], [5.526, 1.857, 11.94], [8.383, 5.905, 6.028], [7.542, 0.557, 7.802], [5.347, 9.317, 7.554], [9.937, 8.491, 5.818], [5.214, 8.133, 8.669], [2.143, 9.734, 5.743], [7.4, 3.489, 12.229], [5.513, 8.91, 12.071], [3.89, 8.636, 9.424], [0.162, 0.097, 10.656], [5.153, 6.782, 7.754], [8.458, 3.424, 7.893], [0.577, 4.3, 11.816], [2.932, 2.97, 8.808], [3.674, 0.231, 11.365], [5.375, 6.476, 6.156], [8.068, 8.199, 11.634], [8.534, 5.994, 7.653], [2.845, 8.332, 11.651], [9.028, 3.075, 6.395], [8.021, 0.939, 12.646], [9.887, 5.097, 9.638], [8.937, 9.77, 5.907], [0.027, 7.079, 11.462], [9.098, 7.178, 5.281], [3.725, 9.862, 5.302], [1.899, 6.135, 6.801], [9.48, 0.208, 9.566], [8.52, 4.809, 8.763], [6.702, 8.705, 10.989], [2.922, 4.879, 6.562], [5.168, 9.394, 5.926], [10.449, 7.977, 7.272], [9.551, 8.141, 12.276], [0.84, 8.941, 5.039], [6.304, 7.732, 9.766], [2.838, 2.661, 11.969], [0.523, 1.585, 11.257], [1.391, 3.001, 11.254], [6.382, 10.398, 5.493], [2.355, 1.893, 7.754], [2.427, 8.52, 10.084], [4.085, 2.305, 9.728], [7.156, 1.974, 11.784], [8.192, 1.866, 5.698], [4.07, 1.782, 11.272], [2.261, 3.598, 5.77], [1.714, 7.353, 9.184], [8.988, 4.465, 5.543], [10.133, 5.499, 11.189], [7.214, 4.922, 11.497], [3.25, 2.088, 21.724], [8.901, 9.052, 16.473], [1.961, 3.841, 22.094], [4.841, 7.298, 16.902], [0.585, 3.84, 20.624], [-0.537, 9.09, 20.328], [7.242, 5.583, 20.134], [7.237, 9.085, 20.133], [3.684, 9.065, 16.513], [3.247, 9.088, 21.725], [6.101, 2.062, 16.516], [4.716, 5.589, 20.327], [4.401, 7.338, 22.146], [3.392, 0.341, 18.27], [1.989, 9.088, 20.142], [4.834, 3.803, 16.902], [8.582, 3.831, 18.221], [-0.421, 3.701, 16.747], [2.324, 5.698, 13.879], [7.207, 7.337, 22.086], [6.068, 0.277, 18.426], [6.192, 5.596, 16.512], [0.584, 7.341, 20.626], [6.092, 7.362, 18.467], [1.956, 0.338, 22.096], [2.242, 9.107, 18.02], [0.832, 7.348, 18.486], [3.253, 5.588, 21.722], [8.601, 0.328, 18.214], [5.836, 3.84, 20.619], [8.872, 2.08, 16.438], [9.648, 7.341, 22.15], [4.403, 3.839, 22.147], [1.959, 7.341, 22.098], [0.842, 0.306, 18.45], [9.058, 5.622, 16.501], [8.496, 9.088, 21.717], [1.993, 5.592, 20.141], [-0.535, 2.091, 20.328], [4.712, 9.09, 20.329], [0.849, 3.927, 18.365], [8.497, 2.089, 21.718], [4.812, 0.342, 16.837], [-0.453, 0.317, 16.711], [4.399, 0.34, 22.149], [2.245, 2.062, 18.0], [7.206, 0.341, 22.082], [9.646, 0.339, 22.146], [-0.384, 7.42, 16.866], [0.907, 9.106, 16.501], [7.208, 3.842, 22.095], [6.167, 9.018, 16.405], [5.829, 0.34, 20.617], [7.239, 2.097, 20.134], [7.504, 9.08, 18.002], [-0.532, 5.591, 20.333], [9.65, 3.838, 22.148], [1.154, 6.01, 16.342], [0.582, 0.34, 20.624], [8.497, 5.587, 21.72], [0.88, 2.003, 16.551], [8.625, 7.344, 18.291], [5.831, 7.34, 20.616], [3.384, 7.327, 18.31], [2.272, 5.607, 18.002], [3.733, 5.541, 16.526], [3.652, 2.072, 16.455], [1.991, 2.086, 20.142], [7.555, 5.581, 18.001], [4.713, 2.09, 20.329], [7.498, 2.076, 17.98], [6.075, 3.83, 18.47], [4.201, 5.578, 12.987], [0.274, 4.182, 14.904], [8.869, 5.549, 14.249], [2.979, 7.625, 14.462], [1.35, 5.297, 14.914], [7.419, 8.443, 14.592], [1.639, 10.169, 14.216], [9.452, 7.932, 13.834], [3.373, 3.814, 18.289], [0.565, 2.261, 13.973], [10.074, 0.342, 14.497], [9.256, 0.292, 13.225], [3.678, 9.676, 13.818]]}, "run_times": ["melt and quench of 2 cells with the learned potential PET-MAD, 64 runs (157 atoms): 2,013 to 5,368 s each on 4 vCPUs (AMD EPYC, Intel Xeon).", "r²SCAN relaxation, 124 runs (157 atoms): 107 to 749 s each on 16 vCPUs (AMD EPYC, Intel Xeon).", "HSE06 single point, 4 runs (157 atoms): 592 to 692 s each on 16 vCPUs (AMD EPYC)."]}